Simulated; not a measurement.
{"formula": "Ni4Ta2O9", "space_group": "P-3c1", "property": "electronic permittivity and Born charges", "method": {"name": "HSE06 perturbation theory, with the ions held, on the structure from r²SCAN+U (U = 2.4 eV on Ni), in its magnetic order", "program": "dft", "known_error": "In our tests of HSE06 on 15 magnetic insulators, beside four in which it gave no value or didn't finish, the electronic permittivity was typically 6% from the measured one, and no crystal's mean error was much over 10%, except in two compounds of Eu, whose values were 20 and 51% too high."}, "notes": ["The indices and the reflectance, at normal incidence, hold well below the gap and above the vibrations, and the polarisability is by Clausius and Mossotti's relation. A single permittivity is a mean over directions, and the single index and the reflectance follow from the mean electronic permittivity. The principal indices are listed lowest first, and the birefringence is their spread.", "Tensors have x along a and y in the plane of a and b, and a Born tensor is that of the atom at its site's listed position, with a row for each direction of the field. An element's sites are numbered in the structure's order.", "The structure's stability wasn't tested in HSE06.", "The values leave out spin–orbit coupling.", "The remaining notes are on the crystal's structure and ground state.", "In our tests on oxides of divalent Mn or Ni, the gap in r²SCAN with a U was mostly too narrow, by up to 1.8 eV.", "r²SCAN+U can choose the wrong magnetic order, or give one to a crystal that really has none."], "values": {"electronic_permittivity": 4.55, "refractive_index": 2.13, "principal_refractive_indices": [2.106, 2.146, 2.146], "birefringence": 0.04, "reflectance_below_the_gap": 0.131, "electronic_polarisability_Å3_per_formula_unit": 20.6, "electronic_permittivity_tensor": [[4.61, 0, 0], [0, 4.61, 0], [0, 0, 4.43]], "born_charges_e": [{"site": "Ni1", "mean": 2.4, "tensor": [[2.33, -0.03, 0], [0.03, 2.33, 0], [0, 0, 2.53]]}, {"site": "Ni2", "mean": 2.1, "tensor": [[2.24, -0.01, 0], [0.01, 2.24, 0], [0, 0, 1.82]]}, {"site": "Ta", "mean": 5.97, "tensor": [[6.08, 0.29, 0], [-0.29, 6.08, 0], [0, 0, 5.75]]}, {"site": "O1", "mean": -2.35, "tensor": [[-2.81, 0, 0], [0, -1.65, 0.47], [0, 0.38, -2.59]]}, {"site": "O2", "mean": -2.31, "tensor": [[-1.78, 0.53, 0.56], [0.52, -3.09, -0.68], [0.67, -0.85, -2.07]]}]}, "structure": {"cell": {"a": 5.105, "c": 14.093}, "sites": [["Ni", "4d", "1/3", "2/3", 0.0121], ["Ni", "4d", "1/3", "2/3", 0.3139], ["Ta", "4c", 0, 0, 0.1433], ["O", "6f", 0.2907, 0, 0.25], ["O", "12g", 0.0228, 0.3458, 0.9161]], "relaxed_in": "r²SCAN+U (U = 2.4 eV on Ni)", "starting_structure": "a calculated one from the Alexandria database"}, "ground_state": {"method": "r²SCAN+U", "program": "dft", "energy_above_hull_meV_per_atom": 17, "magnetic_order": "antiferromagnetic"}, "run_times": {"this_property": ["HSE06 single point (30 atoms, 9 k-points, spin-polarised): 40 s on 16 vCPUs (AMD EPYC).", "HSE06 DFPT permittivity and Born charges with their ground state (30 atoms, 9 k-points, further k-points of its own for the field's response, spin-polarised): 5.8 min on 16 vCPUs (AMD EPYC).", "Together these used 1.7 vCPU-hours."]}}